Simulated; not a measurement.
{"formula": "AgMo6Se4S4", "space_group": "P1", "property": "relaxed structure and formation energy", "method": {"name": "r²SCAN", "program": "dft", "known_error": "On compounds other than oxides and halides in our tests, it missed measured formation enthalpies by 0.06 eV per atom and volumes by 1.6% on average. Its competing phases and elements may have used any of our builds. Put on one zero, their energies agreed within 0.13 meV per atom in nine of ten, but about one magnetic run in fifty ended in another state."}, "notes": ["A learned potential took the relaxation's first steps, and DFT finished it. No distortion of lower symmetry was looked for, except any that an order of spins or orbitals brings, so the crystal may be unstable against one.", "The hull is built from a list of measured and predicted phases of these elements, in the same method. Most of those were relaxed by a learned potential and then loosely by DFT, which in a few left the potential's cell as it was.", "In our tests the cohesive energies of 22 transition metals missed by 0.4 eV per atom on average, and a compound carries its elements' errors in proportion.", "The states at the Fermi level are averaged over about 0.1 eV.", "A label such as Mo1 counts that element's sites, in the structure's order.", "The formation energy is relative to fcc Ag, bcc Mo, trigonal Se and orthorhombic S₈."], "values": {"formation_energy_eV_per_atom": -0.646, "energy_above_hull_meV_per_atom": 45, "cohesive_energy_eV_per_atom": 4.55, "band_gap_eV": 0.0, "states_at_fermi_level_per_eV_per_atom": 0.55, "unenhanced_sommerfeld_coefficient_mJ_per_K2_per_mol_of_atoms": 1.29, "density_g_per_cm3": 6.29, "volume_Å3_per_atom": 19.84, "magnetic_order": "none", "dimensions_of_bonding": 3, "is_polar": true, "nearest_neighbours_Å": {"Mo–S": 2.41, "Mo–Se": 2.51, "Ag–Se": 2.59}, "neighbours": {"Ag": "2 Se at 2.59 and 2.60 Å, 2 S at 2.60 and 2.62 Å and 1 Mo at 3.29 Å [AgSe₂S₂, with angles of 86 to 131°]", "Mo1": "3 S (1 at 2.45, 1 at 2.46 and 1 at 2.52 Å), 2 Se at 2.53 and 2.55 Å and 4 Mo (1 at 2.68, 2 at 2.73 and 1 at 2.76 Å)", "Mo2": "3 S (1 at 2.44, 1 at 2.46 and 1 at 2.60 Å), 2 Se at 2.57 and 2.66 Å and 4 Mo at 2.67 to 2.73 Å", "Mo3": "3 S (1 at 2.41, 1 at 2.45 and 1 at 2.47 Å), 2 Se at 2.52 and 2.65 Å and 4 Mo (1 at 2.62, 2 at 2.72 and 1 at 2.76 Å)", "Mo4": "2 S at 2.41 and 2.59 Å, 3 Se (1 at 2.51, 1 at 2.57 and 1 at 2.64 Å) and 4 Mo at 2.67 to 2.80 Å", "Mo5": "2 S at 2.47 and 2.48 Å, 3 Se (1 at 2.56, 1 at 2.61 and 1 at 2.65 Å) and 4 Mo at 2.62 to 2.73 Å", "Mo6": "3 S (1 at 2.46, 1 at 2.50 and 1 at 2.55 Å), 2 Se at 2.51 and 2.54 Å, 4 Mo at 2.64 to 2.80 Å and 1 Ag at 3.29 Å", "Se1 and Se4": "3 Mo at 2.51 to 2.61 Å and 1 Ag at 2.59 to 2.60 Å", "Se2 and Se3": "4 Mo at 2.54 to 2.66 Å", "S1": "4 Mo (1 at 2.41, 2 at 2.46 and 1 at 2.55 Å) and 1 Ag at 2.62 Å", "S2": "4 Mo (2 at 2.45, 1 at 2.48 and 1 at 2.60 Å)", "S3": "4 Mo at 2.44 to 2.59 Å and 1 Ag at 2.60 Å", "S4": "4 Mo at 2.41 to 2.52 Å"}, "lowest_mixture_of_other_formulas": [{"formula": "Mo3Se4S2", "space_group": "Cmcm", "share_of_atoms": 0.6, "formation_energy_eV_per_atom": -0.826, "structure_is_from": "our own calculations"}, {"formula": "MoS2", "space_group": "P6_3/mmc", "share_of_atoms": 0.2, "formation_energy_eV_per_atom": -0.977, "structure_is_from": "the Materials Project"}, {"formula": "Mo", "share_of_atoms": 0.133}, {"formula": "Ag", "share_of_atoms": 0.067}], "energy_above_that_mixture_meV_per_atom": 45}, "structure": {"cell": {"a": 6.689, "b": 6.644, "c": 6.721, "alpha": 91.88, "beta": 93.99, "gamma": 92.28}, "sites": [["Ag", "1a", 0, 0, 0], ["Mo", "1a", 0.2696, 0.4348, 0.4904], ["Mo", "1a", 0.4585, 0.1166, 0.6346], ["Mo", "1a", 0.4953, 0.472, 0.8509], ["Mo", "1a", 0.5942, 0.2907, 0.3149], ["Mo", "1a", 0.6339, 0.6369, 0.5373], ["Mo", "1a", 0.8205, 0.3245, 0.6822], ["Se", "1a", 0.2603, 0.1029, 0.2923], ["Se", "1a", 0.4184, 0.6217, 0.206], ["Se", "1a", 0.7873, 0.9999, 0.4699], ["Se", "1a", 0.8369, 0.6503, 0.8839], ["S", "1a", 0.1848, 0.2743, 0.7995], ["S", "1a", 0.327, 0.7505, 0.6875], ["S", "1a", 0.6507, 0.1575, 0.9573], ["S", "1a", 0.9095, 0.4804, 0.3718]], "relaxed_in": "r²SCAN", "before_relaxation": {"source": "a calculated one from the Alexandria database", "space_group": "P1", "cell": {"a": 6.653, "b": 6.679, "c": 6.691, "alpha": 91.89, "beta": 93.3, "gamma": 91.9}, "sites": [["Ag", "1a", 0, 0, 0], ["Mo", "1a", 0.2626, 0.4298, 0.4917], ["Mo", "1a", 0.4585, 0.101, 0.637], ["Mo", "1a", 0.4955, 0.469, 0.8594], ["Mo", "1a", 0.5952, 0.2866, 0.3111], ["Mo", "1a", 0.6372, 0.6437, 0.5418], ["Mo", "1a", 0.8298, 0.3175, 0.6853], ["Se", "1a", 0.2588, 0.0936, 0.298], ["Se", "1a", 0.4207, 0.6216, 0.2119], ["Se", "1a", 0.7909, 0.997, 0.4675], ["Se", "1a", 0.8404, 0.6497, 0.884], ["S", "1a", 0.1886, 0.2682, 0.8032], ["S", "1a", 0.3242, 0.7444, 0.6927], ["S", "1a", 0.6477, 0.1532, 0.9578], ["S", "1a", 0.9075, 0.4805, 0.3724]]}}, "notes_on_the_results": {"notes": ["Through its 2 Se and 2 S, Ag shares an edge with 1 Mo, and corners with 12 Mo. Through its 2 to 3 Se and 2 to 3 S, each Mo shares edges with 0 to 1 Ag and 5 Mo, and corners with 1 to 3 Ag and 4 Mo (Mo–S/Se–Mo 126 to 141°).", "No lower state came from starting with parallel or opposed spins. The first, coarse run had moments, which died in the relaxation."]}, "run_times": {"relaxation_and_ground_state": ["The learned potential PET-MAD, first guess at the structure, which DFT may not use (15 atoms): 17 s on 4 vCPUs (AMD EPYC).", "r²SCAN single point, 12 runs: from 12 s (15 atoms, 128 k-points, light settings) to 81 s (30 atoms, 64 k-points, spin-polarised, light settings) on 16 vCPUs, summing to 7.6 min.", "r²SCAN relaxation, 2 runs (15 atoms, 128 k-points, spin-polarised, 12 steps): 3.0 to 6.5 min each on 16 vCPUs.", "r²SCAN single point with band energies (15 atoms, 150 k-points, bands at 392 k-points): 51 s on 16 vCPUs (AMD EPYC).", "Together these used 4.8 vCPU-hours."]}}